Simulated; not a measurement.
{"material": "amorphous La₀.₈Si₀.₂O₀.₉₇N₀.₄₂ on Si", "family": "amorphous insulators on silicon, germanium and other cubic channels", "design": {"channel": "Si", "host": "La", "guest": "Si", "share": 0.2, "nitrogen": 0.3}, "what": "one cell of amorphous La₀.₈Si₀.₂O₀.₉₇N₀.₄₂", "formula": "La33N17O40Si8", "method": "Quenched from the melt with the learned potential PET-MAD, which also gave the vibrations, and relaxed with its cell in r²SCAN (our DFT code). The gap with vibrations is from one snapshot, so its difference from the gap at rest is noisy. A gap is at Γ. It passes over one filled level for every 20 anions, and up to as many empty ones that are spread over fewer than ten atoms. The optical permittivity is from r²SCAN in VASP.", "check_against_measurements": {"summary": "This method failed its check, against internal photoemission from one group on 12 channels and photoemission from seven groups on silicon. Between channels, a change in the insulator's conduction edge over the channel's valence edge was 0.68 eV off (root mean square), where 0.5 was allowed and predicting no change gives 0.70. A change of insulator was 0.69 eV off for electrons, against 0.64, and 0.87 for holes, against 0.92. Without silica, both were about twice as far off as predicting no change. Against internal photoemission, the conduction edges of insulators other than silica lay 0.5 eV too low on silicon, on average, and 0.5 eV too high on germanium. Barriers for holes were 0.7 eV too high on average, and Al₂O₃'s and HfO₂'s on silicon 0.9 to 2.3 eV too high. Nine of the alloy channels weren't compared, SiGe among them. The channel's gap, which the barrier for electrons subtracts, is unchecked, as are the density, the permittivity and the bonds.", "properties": {}}, "caveats": ["By our own rule, a cell is partly crystallised if its cations' strongest Bragg peak is over half a perfect crystal's. Glassy ones have 0.15 to 0.4 of it, and some lie between.", "The hybrid's gaps of these glasses can miss those of real films by about 2 eV either way. Silica's is 9.9 eV against a measured 8.9 (Afanas'ev and Stesmans, 2000)."], "quench_ps": 14.1, "partly_crystallised": false, "density_g_cm3": 5.751, "optical_permittivity_zz": 4.695, "gap_ev": {"r2scan": 2.82, "hse06": 3.564, "dielectric_dependent_pbe0": 4.025, "dielectric_dependent_pbe0_with_vibrations": 3.894}, "cations": {"La": {"anions_around": 6.303, "median_bond_angstrom": 2.509}, "Si": {"anions_around": 4.0, "median_bond_angstrom": 1.683}}, "largest_force_left_ev_angstrom": 0.019, "structure_from_learned_potential": {"lattice_angstrom": [[11.771, 0.0, 0.0], [0.0, 11.771, 0.0], [0.0, 0.0, 11.771]], "sites_fractional": [["La", 0.5204, 0.2236, 0.8551], ["O", 0.6194, 0.3945, 0.8306], ["N", 0.2483, 0.9527, 0.0808], ["Si", 0.5034, 0.6578, 0.4723], ["La", 0.8539, 0.1959, 0.5073], ["La", 0.3493, 0.2279, 0.1106], ["La", 0.2813, 0.4674, 0.5376], ["La", 0.4917, 0.2382, 0.3911], ["O", 0.9186, 0.1813, 0.0069], ["N", 0.572, 0.5592, 0.388], ["N", 0.4936, 0.0568, 0.9986], ["La", 0.9863, 0.9587, 0.3551], ["N", 0.564, 0.7908, 0.4464], ["Si", 0.3669, 0.2413, 0.6312], ["N", 0.9602, 0.1528, 0.3418], ["La", 0.3387, 0.9283, 0.2443], ["La", 0.2627, 0.0005, 0.5489], ["O", 0.206, 0.165, 0.9177], ["La", 0.8249, 0.6883, 0.8463], ["Si", 0.8078, 0.5011, 0.119], ["N", 0.3013, 0.2335, 0.5027], ["O", 0.9415, 0.9698, 0.1509], ["Si", 0.7471, 0.1554, 0.7356], ["O", 0.7003, 0.4451, 0.0522], ["Si", 0.5256, 0.1174, 0.6165], ["La", 0.9014, 0.9142, 0.6559], ["O", 0.5456, 0.9041, 0.1757], ["O", 0.3425, 0.5712, 0.8617], ["La", 0.2361, 0.4105, 0.8972], ["La", 0.1371, 0.2418, 0.3853], ["La", 0.5635, 0.8138, 0.97], ["O", 0.2936, 0.7393, 0.2372], ["Si", 0.093, 0.7348, 0.6167], ["O", 0.158, 0.2524, 0.1787], ["La", 0.8209, 0.0018, 0.9629], ["La", 0.824, 0.6872, 0.4619], ["O", 0.017, 0.7723, 0.9705], ["La", 0.1647, 0.6796, 0.3837], ["O", 0.0244, 0.3587, 0.8104], ["N", 0.1459, 0.5958, 0.6104], ["La", 0.836, 0.1891, 0.1946], ["O", 0.5017, 0.0547, 0.4921], ["O", 0.7673, 0.2842, 0.6842], ["O", 0.83, 0.9957, 0.4816], ["O", 0.4225, 0.3472, 0.2498], ["La", 0.5232, 0.5124, 0.9571], ["La", 0.9015, 0.7581, 0.1452], ["O", 0.8993, 0.545, 0.0249], ["O", 0.1933, 0.0109, 0.3624], ["N", 0.0093, 0.7715, 0.4999], ["Si", 0.5555, 0.0381, 0.1262], ["O", 0.4979, 0.6593, 0.0959], ["La", 0.6202, 0.7146, 0.2423], ["O", 0.2145, 0.8116, 0.6019], ["La", 0.9789, 0.4618, 0.6432], ["La", 0.0764, 0.4559, 0.1831], ["N", 0.1851, 0.472, 0.36], ["N", 0.3954, 0.1074, 0.6958], ["O", 0.4831, 0.1029, 0.2302], ["O", 0.4492, 0.8481, 0.8058], ["N", 0.513, 0.2676, 0.6058], ["O", 0.7605, 0.8899, 0.816], ["O", 0.2114, 0.8177, 0.8669], ["O", 0.6915, 0.0639, 0.1355], ["O", 0.6208, 0.6689, 0.8463], ["La", 0.2051, 0.7151, 0.0597], ["O", 0.8155, 0.4762, 0.5093], ["La", 0.6124, 0.8241, 0.6734], ["La", 0.8294, 0.3554, 0.8984], ["O", 0.8652, 0.3889, 0.1867], ["La", 0.6584, 0.9623, 0.3828], ["N", 0.6519, 0.0721, 0.6679], ["La", 0.0921, 0.0857, 0.073], ["O", 0.0884, 0.042, 0.607], ["O", 0.7927, 0.8297, 0.3124], ["O", 0.7207, 0.1696, 0.8718], ["La", 0.6574, 0.4717, 0.6614], ["O", 0.5067, 0.6319, 0.6129], ["O", 0.7034, 0.2301, 0.3649], ["La", 0.3223, 0.9934, 0.8953], ["O", 0.8263, 0.5049, 0.7669], ["N", 0.7773, 0.7325, 0.6383], ["O", 0.8771, 0.1056, 0.7264], ["N", 0.2313, 0.5145, 0.0851], ["Si", 0.0726, 0.8357, 0.8589], ["N", 0.0236, 0.7686, 0.7412], ["N", 0.4115, 0.3403, 0.9681], ["La", 0.0722, 0.1728, 0.7559], ["O", 0.0247, 0.2904, 0.5621], ["N", 0.7808, 0.5937, 0.2252], ["La", 0.3706, 0.5331, 0.2389], ["O", 0.3046, 0.3367, 0.7114], ["O", 0.0652, 0.666, 0.2115], ["La", 0.3348, 0.7033, 0.7304], ["O", 0.7477, 0.7995, 0.0313], ["O", 0.365, 0.6346, 0.4446], ["La", 0.72, 0.4359, 0.346], ["O", 0.0334, 0.9703, 0.8663]]}, "structure_after_r2scan": {"lattice_angstrom": [[11.687, -0.074, -0.127], [-0.074, 11.798, 0.098], [-0.127, 0.098, 11.912]], "sites_fractional": [["La", 0.5263, 0.2224, 0.8472], ["O", 0.6299, 0.3963, 0.8413], ["N", 0.2511, 0.9534, 0.0797], ["Si", 0.4986, 0.6763, 0.4745], ["La", 0.8461, 0.1883, 0.5072], ["La", 0.3602, 0.2325, 0.1063], ["La", 0.2801, 0.4751, 0.5407], ["La", 0.4793, 0.2333, 0.3852], ["O", 0.9184, 0.189, 0.0248], ["N", 0.5521, 0.5735, 0.3892], ["N", 0.4897, 0.0709, 0.9946], ["La", 0.9726, 0.9539, 0.3496], ["N", 0.5633, 0.8048, 0.4395], ["Si", 0.3504, 0.2285, 0.617], ["N", 0.9489, 0.148, 0.3409], ["La", 0.3417, 0.9255, 0.2425], ["La", 0.2512, 0.9918, 0.5413], ["O", 0.2028, 0.1625, 0.9161], ["La", 0.8298, 0.7001, 0.8467], ["Si", 0.8131, 0.4847, 0.1402], ["N", 0.2875, 0.2046, 0.487], ["O", 0.9497, 0.9545, 0.1431], ["Si", 0.7554, 0.1657, 0.7383], ["O", 0.7238, 0.3959, 0.0774], ["Si", 0.5227, 0.1243, 0.6136], ["La", 0.9165, 0.9208, 0.6592], ["O", 0.5432, 0.9028, 0.1589], ["O", 0.3659, 0.5515, 0.8359], ["La", 0.2419, 0.4126, 0.8883], ["La", 0.1216, 0.259, 0.3858], ["La", 0.5661, 0.8044, 0.9618], ["O", 0.3089, 0.7346, 0.2363], ["Si", 0.0878, 0.7267, 0.621], ["O", 0.1697, 0.243, 0.1857], ["La", 0.8237, 0.0031, 0.9674], ["La", 0.81, 0.7005, 0.4705], ["O", 0.0191, 0.7667, 0.9696], ["La", 0.1669, 0.702, 0.385], ["O", 0.0296, 0.3557, 0.8077], ["N", 0.143, 0.5905, 0.6126], ["La", 0.8204, 0.2097, 0.1953], ["O", 0.5121, 0.0549, 0.4933], ["O", 0.7794, 0.2939, 0.6881], ["O", 0.8147, 0.9838, 0.4886], ["O", 0.4581, 0.3573, 0.2349], ["La", 0.532, 0.4987, 0.9723], ["La", 0.9001, 0.7491, 0.1436], ["O", 0.9058, 0.5289, 0.0479], ["O", 0.1834, 0.9251, 0.366], ["N", 0.0022, 0.7651, 0.5057], ["Si", 0.5551, 0.0386, 0.1175], ["O", 0.4974, 0.6603, 0.0852], ["La", 0.6123, 0.7201, 0.2393], ["O", 0.2073, 0.8092, 0.6129], ["La", 0.9684, 0.4626, 0.6438], ["La", 0.0855, 0.4581, 0.1781], ["N", 0.2031, 0.4703, 0.3576], ["N", 0.391, 0.1014, 0.6878], ["O", 0.491, 0.0974, 0.2282], ["O", 0.4572, 0.8502, 0.7985], ["N", 0.493, 0.271, 0.5921], ["O", 0.7626, 0.8994, 0.8123], ["O", 0.2177, 0.8065, 0.8706], ["O", 0.6929, 0.064, 0.1298], ["O", 0.627, 0.6505, 0.8576], ["La", 0.2111, 0.7156, 0.063], ["O", 0.7943, 0.4961, 0.5198], ["La", 0.6177, 0.8564, 0.6654], ["La", 0.8365, 0.3568, 0.9027], ["O", 0.8814, 0.4004, 0.2346], ["La", 0.6536, 0.9707, 0.3689], ["N", 0.6485, 0.0921, 0.6744], ["La", 0.0932, 0.0893, 0.075], ["O", 0.0771, 0.0435, 0.5921], ["O", 0.7918, 0.8307, 0.3025], ["O", 0.731, 0.1724, 0.8732], ["La", 0.659, 0.5131, 0.6846], ["O", 0.5147, 0.6545, 0.6137], ["O", 0.6937, 0.2316, 0.3708], ["La", 0.3177, 0.9948, 0.8949], ["O", 0.837, 0.5158, 0.7793], ["N", 0.7645, 0.7338, 0.6471], ["O", 0.8822, 0.1091, 0.7254], ["N", 0.2372, 0.5137, 0.0757], ["Si", 0.078, 0.8264, 0.8583], ["N", 0.0219, 0.7588, 0.7445], ["N", 0.4128, 0.3328, 0.9565], ["La", 0.0838, 0.1817, 0.7443], ["O", 0.015, 0.2977, 0.5538], ["N", 0.7553, 0.5865, 0.2181], ["La", 0.3731, 0.5331, 0.2492], ["O", 0.272, 0.3135, 0.6911], ["O", 0.0724, 0.6657, 0.2118], ["La", 0.3441, 0.704, 0.7263], ["O", 0.7546, 0.8069, 0.0236], ["O", 0.3562, 0.6579, 0.466], ["La", 0.6973, 0.4425, 0.3599], ["O", 0.0443, 0.9619, 0.8546]]}, "run_times": ["r²SCAN and HSE06 on the channel's crystal in our DFT code (8 atoms): 26 s on 16 vCPUs (Intel Xeon).", "melt, quench and vibrations of the glass with PET-MAD, 6 runs (98 atoms): 1,778 to 2,466 s each on 4 vCPUs (AMD EPYC).", "r²SCAN relaxation of the glass in our DFT code, 6 runs (98 atoms): 191 to 949 s each on 16 vCPUs (AMD EPYC, Intel Xeon).", "levels of the glass in our DFT code, once with HSE06 and twice with dielectric-dependent PBE0, 6 runs (98 atoms): 305 to 619 s each on 16 vCPUs (AMD EPYC, Intel Xeon).", "melt and quench of the insulator on the channel with PET-MAD, 10 runs (212 atoms): 501 to 1,401 s each on 16 vCPUs (AMD EPYC, Intel Xeon).", "r²SCAN relaxation of the stack in our DFT code, 10 runs (212 atoms): 204 to 372 s each on 16 vCPUs (AMD EPYC, Intel Xeon)."]}